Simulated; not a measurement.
{"formula": "ScCuSi", "space_group": "Pnma", "property": "relaxed structure and formation energy", "method": {"name": "r²SCAN", "program": "dft", "known_error": "On alloys and other crystals with few anions or none in our tests, it missed measured formation enthalpies by 0.05 eV per atom and volumes by 1.5% on average."}, "notes": ["A learned potential took the relaxation's first steps, and DFT finished it. No distortion of lower symmetry was looked for, except any that an order of spins or orbitals brings, so the crystal may be unstable against one.", "The hull is built from a list of measured and predicted phases of these elements, in the same method. Most of those were relaxed by a learned potential and then loosely by DFT, which in a few left the potential's cell as it was.", "In our tests the cohesive energies of 22 transition metals missed by 0.4 eV per atom on average, and a compound carries its elements' errors in proportion.", "The states at the Fermi level are averaged over about 0.1 eV.", "The formation energy is relative to hcp Sc (ferromagnetic in r²SCAN, unlike the real metal; the moments lower it by about 40 meV per atom), fcc Cu and diamond Si."], "caution": "Some of these results are doubtful; see the notes after them.", "structure": {"cell": {"a": 6.553, "b": 3.972, "c": 7.163}, "sites": [["Sc", "4c", 0.0065, 0.25, 0.197], ["Cu", "4c", 0.1593, 0.25, 0.5681], ["Si", "4c", 0.2739, 0.25, 0.8938]], "relaxed_in": "r²SCAN", "before_relaxation": {"source": "a calculated one from the Materials Project", "space_group": "Pnma", "cell": {"a": 6.53, "b": 3.948, "c": 7.161}, "sites": [["Sc", "4c", 0.0075, 0.25, 0.1945], ["Cu", "4c", 0.1569, 0.25, 0.5662], ["Si", "4c", 0.2745, 0.25, 0.8916]]}}, "values": {"formation_energy_eV_per_atom": -0.692, "energy_above_hull_meV_per_atom": 0, "cohesive_energy_eV_per_atom": 4.89, "band_gap_eV": 0.0, "states_at_fermi_level_per_eV_per_atom": 0.3, "unenhanced_sommerfeld_coefficient_mJ_per_K2_per_mol_of_atoms": 0.7, "density_g_per_cm3": 4.87, "volume_Å3_per_atom": 15.54, "magnetic_order": "none", "dimensions_of_bonding": 3, "is_polar": false, "nearest_neighbours_Å": {"Cu–Si": 2.39, "Sc–Si": 2.78}, "neighbours": {"Sc": "5 Si (2 at 2.78, 1 at 2.79 and 2 at 2.83 Å), 6 Cu at 2.82 to 3.10 Å and 4 Sc (2 at 3.36 and 2 at 3.45 Å) [1 more Si at 3.30 Å]", "Cu": "4 Si (2 at 2.39, 1 at 2.45 and 1 at 2.54 Å), 6 Sc at 2.82 to 3.10 Å and 2 Cu at 3.04 Å", "Si": "4 Cu (2 at 2.39, 1 at 2.45 and 1 at 2.54 Å) and 5 Sc (2 at 2.78, 1 at 2.79 and 2 at 2.83 Å)"}, "shortest_distances_of_other_pairs_Å": {"Si–Si": 3.87}, "lowest_mixture_of_other_formulas": [{"formula": "Sc3Cu4Si4", "space_group": "Immm", "share_of_atoms": 0.367, "formation_energy_eV_per_atom": -0.652, "structure_is_from": "the Materials Project"}, {"formula": "Sc2CuSi2", "space_group": "C2/m", "share_of_atoms": 0.333, "formation_energy_eV_per_atom": -0.744, "structure_is_from": "Alexandria"}, {"formula": "Sc3Cu4Si2", "space_group": "P-62m", "share_of_atoms": 0.3, "formation_energy_eV_per_atom": -0.542, "structure_is_from": "Alexandria"}], "energy_above_that_mixture_meV_per_atom": -42}, "measured": ["Measured: density 4.81 g/cm³ (TiNiSi type, X-ray density, X-ray diffraction)."], "notes_on_the_results": {"notes": ["Another structure of this formula, one from the Materials Project in space group P-62m, lies 4 meV per atom below the crystal, which counts as a tie, and has nearly the same volume.", "No lower state came from starting with parallel spins.", "It has no gap, as the valence and conduction bands overlap, by at least 0.51 eV."]}, "run_times": {"relaxation_and_ground_state": ["r²SCAN single point, 5 runs (12 atoms): from 11 s (168 k-points, light settings) to 49 s (168 k-points, spin-polarised, light settings) on 4 vCPUs (AMD EPYC), summing to 2.4 min.", "r²SCAN relaxation (12 atoms, 224 k-points, 8 steps): 39 s on 16 vCPUs (AMD EPYC).", "r²SCAN single point with band energies, 2 runs (12 atoms, 224 k-points): 9 s (bands at 224 k-points) and 25 s (bands at 651 k-points) on 16 vCPUs (AMD EPYC).", "r²SCAN single point with band energies, 2 runs (12 atoms, 224 k-points): 17 s (bands at 7 k-points) and 20 s (bands at 22 k-points) on 4 vCPUs (AMD EPYC).", "Together these used 32 vCPU-minutes."]}}